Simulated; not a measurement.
{"formula": "Hf3Al3C5", "space_group": "P6_3/mmc", "property": "dilute substitutional solute", "of": {"solute": "Mo"}, "method": {"name": "r²SCAN supercell, relaxed in a fixed cell and corrected for its strain", "program": "dft", "known_error": "In pure non-magnetic metals, plain r²SCAN missed 22 measured heats of solution by 0.13 eV on average and up to 0.5, 32 changes of volume by 0.6 Å³ and up to 3.8, with transition metals' the worst, and 18 bindings with a vacancy by 0.07 eV and up to 0.2, and all three heats at saturation were 0.3 to 0.7 eV too high; no compound was checked."}, "notes": ["One atom of Mo took the place of one of Hf or Al or C in a supercell of 154 atoms that repeats every 8.8 Å, and the atoms were relaxed in the fixed cell. Each of seven unlike sites was calculated.", "An element's sites are numbered in the order in which the structure lists them.", "The values leave out spin–orbit coupling."], "caution": "Some of these results are doubtful; see the notes after them.", "structure": {"cell": {"a": 3.319, "c": 27.392}, "sites": [["Hf", "2a", 0, 0, 0], ["Hf", "4f", "1/3", "2/3", 0.5944], ["Al", "2b", 0, 0, 0.25], ["Al", "4f", "1/3", "2/3", 0.1765], ["C", "2c", "1/3", "2/3", 0.25], ["C", "4e", 0, 0, 0.151], ["C", "4f", "1/3", "2/3", 0.0497]], "relaxed_in": "r²SCAN", "starting_structure": "a calculated one from the Materials Project"}, "values": {"replaces": "Hf", "site": ["Hf", "2a", 0, 0, 0], "heat_of_solution_from_its_element_eV": 0.24, "chemical_potential_of_the_replaced_atom_for_that_heat_from_its_element_eV": -2.23, "heat_of_solution_at_saturation_eV": 0.56, "change_of_volume_Å3_per_solute_atom": -4.5}, "ground_state": {"method": "r²SCAN", "program": "dft", "energy_above_hull_meV_per_atom": 0, "magnetic_order": "none"}, "notes_on_the_results": {"notes": ["Its heat of solution on Hf1 is 0.24 eV, counted from bcc Mo (space group Im-3m). That is for the growth of the host that favours the solute most, with a chemical potential, counted from the element at 0 K, of −2.23 eV for Hf, in equilibrium with elemental C and solid Al₄C₃ from the Materials Project. The heat would be 0.58 eV on Hf2, 2.02 eV on Al2, 2.91 eV on Al1, 6.58 eV on C1, 7.56 eV on C2 and 8.89 eV on C3, in the growth that favours each. So those differences needn't be site preferences. The Mo prefers the site of Hf1 to that of Al2 by 1.82 eV where the host is grown poorest in Hf, the site of Hf1 to that of Al2 by 1.74 eV where it is poorest in Al, and the site of Hf1 to that of Al2 by 1.55 eV where it is poorest in C. At saturation the heat on Hf1 is 0.56 eV, with chemical potentials, counted from the elements at 0 K, of −0.32 eV for Mo and −2.22 eV for Hf, in equilibrium with elemental C, solid Mo₃Al₈ from the Materials Project and solid MoC from the Materials Project. The higher the heat at saturation, the less dissolves.", "With the Mo on Hf1, relaxing moves the nearest atoms: 6 C by 0.01 Å inwards. The Mo stays on the site, and as nearest neighbours has 6 C at 2.34 Å. By the cell's stress and the host's bulk modulus, each atom of Mo would shrink the crystal by 4.5 Å³, or 38% of a mean atom's volume. The Mo has next to no moment.", "On Hf2 the Mo would change the volume by −3.9 Å³, has next to no moment, and has 6 C at 2.18 to 2.54 Å. On Al2 it would change the volume by +3.6 Å³, has next to no moment, and has 4 C at 2.06 Å. On Al1 it would change the volume by +4.2 Å³, has a moment of 0.81 μB, and has 3 C at 2.01 Å. On C1 it would change the volume by +10.9 Å³, ends 1.90 Å off the site, has next to no moment, and has 6 Al at 2.30 to 2.68 Å and 5 C at 2.33 to 2.65 Å.", "No site between the atoms was calculated. Each cell was relaxed again after the Mo had been pushed 0.3 Å off its place, so that no symmetry could hold it. That lowered the cell's energy by 6.27 eV for the lone Mo on C1 and 1.09 eV for the lone Mo on C2, and the results above are for those forms. A lower form may still have been missed. Zero-point motion and the entropy of vibrations are left out."]}, "run_times": {"this_property": ["Choice of a supercell, 2 runs: 2 s each on 16 vCPUs (AMD EPYC).", "r²SCAN single point (22 atoms, 1,029 k-points): 1.8 min on 16 vCPUs (AMD EPYC).", "r²SCAN single point, 23 runs: from 65 s (154 atoms, 9 k-points, spin-polarised) to 14 min (154 atoms, 147 k-points, spin-polarised) on 16 vCPUs (AMD EPYC), summing to 2.2 h.", "r²SCAN single point, 4 runs (154 atoms, 147 k-points): 17 to 21 min each on 32 vCPUs (Intel Xeon), summing to 75 min.", "r²SCAN relaxation in a fixed cell, 27 runs (154 atoms, 9 k-points): from 59 s (6 steps) to 21 min (spin-polarised, 19 steps) on 16 vCPUs (AMD EPYC), summing to 2.2 h.", "Together these used 110 vCPU-hours.", "Its runs, timed or not, include those on the perfect crystal, but not any shared ones behind its elements' energies and its competing phases."]}}